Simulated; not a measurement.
{"formula": "TeO2", "space_group": "Ima2", "property": "effective masses", "method": {"name": "r²SCAN without spin–orbit coupling or phonons, as the bare bands' conductivity masses, averaged over each edge's carriers at 300 K", "program": "The DFT code and BoltzTraP2 26.3.1", "known_error": "In our tests against HSE06 with spin–orbit coupling, r²SCAN's mean masses were 8% off for the electrons of 12 semiconductors and 13% off for the holes of nine, which were mostly too light."}, "notes": ["A carrier's mass is the harmonic mean over directions.", "The distance to the next band is the least at one k-point, among the states within 0.1 eV of the edge.", "Spin–orbit coupling on its heavy atoms can change the masses markedly.", "Coordinates of k are in the reciprocal axes of the conventional cell.", "The remaining notes are on the crystal's structure and ground state.", "The gap in r²SCAN is typically 20 to 30% too narrow, by our tests.", "With spin–orbit coupling a gap in r²SCAN is usually too narrow, so it needn't be nearer the real one than the gap without."], "structure": {"cell": {"a": 6.885, "b": 13.096, "c": 4.502}, "sites": [["Te", "4b", 0.25, 0.127, 0], ["Te", "4b", 0.25, 0.6437, 0.2071], ["O", "4b", 0.25, 0.5146, 0.517], ["O", "4b", 0.25, 0.7048, 0.5908], ["O", "8c", 0.0556, 0.148, 0.7104]], "relaxed_in": "r²SCAN", "starting_structure": "a calculated one from the Alexandria database"}, "values": {"electron_mass_mₑ": 0.62, "electron_masses_by_direction_mₑ": {"along a": 0.27, "along c": 0.99, "along b": 7.5}, "electron_density_of_states_mass_mₑ": 2.4, "effective_density_of_conduction_states_at_300_K_per_cm3": 9.4e+19, "conduction_bottom_at": "near k = (0.5, 0.44, 0.43)", "distance_to_the_next_conduction_band_eV": 0.0, "hole_mass_mₑ": 2.2, "hole_masses_by_direction_mₑ": {"along a": 1.4, "along c": 2.0, "along b": 9.3}, "hole_density_of_states_mass_mₑ": 7.4, "effective_density_of_valence_states_at_300_K_per_cm3": 5e+20, "valence_top_at": "near k = (0.33, 0.5, 0.5)", "distance_to_the_next_valence_band_eV": 0.08}, "ground_state": {"method": "r²SCAN", "program": "dft", "energy_above_hull_meV_per_atom": 34, "magnetic_order": "none"}, "notes_on_the_results": {"notes": ["The valence band comes within 0.02 eV of its top at a point near k = (0.33, 0.92, 0.43) too.", "The remaining notes are on the crystal's structure and ground state.", "The crystal lies 34 meV per atom above another structure of this formula, a measured one (COD 1530871) in space group P4_32_12."]}, "run_times": {"this_property": ["r²SCAN single point with band energies, 2 runs (12 atoms, 48 k-points): 8 s (bands at 2 k-points) and 16 s (bands at 51 k-points) on 4 vCPUs (AMD EPYC).", "r²SCAN single point with band energies, 5 runs (12 atoms, 48 k-points): from 9 s (bands at 266 k-points) to 21 s (bands at 320 k-points) on 16 vCPUs (AMD EPYC), summing to 81 s.", "BoltzTraP2, band interpolation and Boltzmann transport (12 atoms, 4 bands, 793 irreducible k-points): 25 s on 4 vCPUs (AMD EPYC).", "Together these used 25 vCPU-minutes."]}}